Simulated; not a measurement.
{"formula": "YRhGe2", "space_group": "Immm", "property": "Seebeck coefficient against doping and temperature", "of": {"carriers": "holes"}, "method": {"name": "Boltzmann equation at a constant relaxation time, on r²SCAN's bands with spin–orbit coupling", "program": "The DFT code and BoltzTraP2 26.3.1", "known_error": "In our tests on six undoped semimetals at 300 K, it had the wrong sign in four, and missed the measured coefficients by 9 to 177 μV/K. In later tests with the DFT code on ScAs and WSi₂, whose bands overlap by over 1 eV, it had the right signs, and missed their small coefficients by up to 7 μV/K. Our only test on a doped crystal whose bands overlap by over 0.1 eV in r²SCAN was Cu₃SbSe₄, which is really a semiconductor, and there it missed measured coefficients by up to 340 μV/K."}, "notes": ["Each mass is that of one parabolic band with as many holes and the same conductivity or Seebeck coefficient. Those are of the holes alone, and count the undoped crystal's own among them. The Seebeck mass is null where no such band was found.", "The values without an axis are for grains of all orientations side by side.", "While one sign of carrier conducts, the coefficient depends on how the relaxation time changes with energy, and not on its length. The second set of values has scattering in proportion to the density of states, which in doped crystals missed measurements by more, nearly always falling short, and sometimes had the wrong sign. Among undoped semimetals it had the measured sign in CoSi, NbP, NbAs, TaAs and ScAs, but on r²SCAN's bands not in Fe₂VAl.", "Doping only moves the Fermi level in the static crystal's bands, which is crude at 10²¹ per cm³. Phonon drag and polarons are left out, and whether the crystal can be so doped or so heated isn't calculated."], "caution": "Some of these results are doubtful; see the notes after them.", "values": {"net_doping_per_cm3": [1e+18, 1e+19, 1e+20, 1e+21], "seebeck_coefficient_microvolt_per_K": {"300 K": [-3, -3, -3, -1], "600 K": [-5, -5, -5, -3], "900 K": [-7, -7, -7, -5]}, "seebeck_coefficient_with_scattering_by_density_of_states_microvolt_per_K": {"300 K": [0, 0, -1, -6], "600 K": [-1, -1, -2, -12], "900 K": [-5, -6, -6, -15]}, "seebeck_coefficient_by_axis_microvolt_per_K": {"a": {"300 K": [2, 2, 2, 1], "600 K": [3, 3, 3, 1], "900 K": [2, 2, 2, 1]}, "b": {"300 K": [-25, -26, -26, -21], "600 K": [-41, -41, -41, -26], "900 K": [-44, -44, -43, -28]}, "c": {"300 K": [-15, -14, -14, 0], "600 K": [-18, -18, -17, -5], "900 K": [-22, -22, -21, -13]}}, "conductivity_over_relaxation_time_1e18_per_ohm_m_s": {"300 K": [210, 210, 210, 200], "600 K": [210, 210, 210, 200], "900 K": [210, 210, 210, 210]}, "conductivity_over_relaxation_time_by_axis_1e18_per_ohm_m_s": {"a": {"300 K": [460, 460, 460, 470], "600 K": [460, 460, 460, 470], "900 K": [460, 460, 460, 460]}, "b": {"300 K": [70, 70, 68, 51], "600 K": [72, 72, 70, 59], "900 K": [77, 77, 76, 67]}, "c": {"300 K": [89, 89, 87, 82], "600 K": [93, 93, 92, 87], "900 K": [97, 97, 96, 92]}}, "undoped_seebeck_coefficient_microvolt_per_K": {"300 K": -3, "600 K": -5, "900 K": -7}, "undoped_seebeck_coefficient_with_scattering_by_density_of_states_microvolt_per_K": {"300 K": 0, "600 K": -1, "900 K": -5}, "undoped_seebeck_coefficient_by_axis_microvolt_per_K": {"a": {"300 K": 2, "600 K": 3, "900 K": 2}, "b": {"300 K": -25, "600 K": -41, "900 K": -44}, "c": {"300 K": -15, "600 K": -18, "900 K": -22}}, "undoped_conductivity_over_relaxation_time_1e18_per_ohm_m_s": {"300 K": 210, "600 K": 210, "900 K": 210}, "undoped_conductivity_over_relaxation_time_by_axis_1e18_per_ohm_m_s": {"a": {"300 K": 460, "600 K": 460, "900 K": 460}, "b": {"300 K": 70, "600 K": 72, "900 K": 77}, "c": {"300 K": 89, "600 K": 93, "900 K": 97}}, "undoped_carriers_of_each_sign_per_cm3": {"300 K": 4.9e+21, "600 K": 4.9e+21, "900 K": 4.9e+21}, "fermi_level_below_the_valence_band_top_eV": {"300 K": [1.1, 1.1, 1.1, 1.17], "600 K": [1.1, 1.1, 1.1, 1.17], "900 K": [1.1, 1.1, 1.1, 1.17]}, "conductivity_mass_in_electron_masses": {"300 K": [1.1, 1.1, 1.1, 1.2], "600 K": [1.1, 1.1, 1.1, 1.2], "900 K": [1.1, 1.1, 1.1, 1.2]}, "seebeck_mass_in_electron_masses": {"300 K": [null, null, null, null], "600 K": [null, null, null, 0.39], "900 K": [0.32, 0.32, 0.32, 0.41]}, "overlap_of_these_bands_eV": 1.8}, "structure": {"cell": {"a": 4.271, "b": 8.854, "c": 15.916}, "sites": [["Y", "4g", 0, 0.2364, 0], ["Y", "4i", 0, 0, 0.206], ["Rh", "8l", 0, 0.2481, 0.3534], ["Ge", "4i", 0, 0, 0.4214], ["Ge", "4j", 0.5, 0, 0.0773], ["Ge", "8l", 0, 0.3464, 0.1983]], "relaxed_in": "r²SCAN", "starting_structure": "a calculated one from the Open Quantum Materials Database"}, "ground_state": {"method": "r²SCAN", "program": "dft", "energy_above_hull_meV_per_atom": 0, "magnetic_order": "none"}, "notes_on_the_results": {"notes": ["The undoped crystal's own electrons and holes change the coefficient by 10 μV/K or more up to 10²¹ per cm³ at 300 K, up to 10²¹ at 600 K and up to 10²¹ at 900 K, and the second set's often at heavier doping and lower temperature too. Those values, of which some even have their sign reversed, hang on the overlap, and on giving electrons and holes the same relaxation time.", "The bands have an overlap of 1.80 eV, against an overlap of 1.85 eV without spin–orbit coupling. A narrow gap or an overlap can change much with the method, and these results with it.", "Within 0.3 eV of their top, the valence bands have maxima at a point near k = (0, 0.05, 0.8) (2 valleys) and at a point near k = (0, 0.54, 0.25) (4 valleys, 0.28 eV lower). Here k is in the reciprocal axes of the conventional cell. Valleys with a barrier of under 15 meV between them count as one.", "BoltzTraP2 interpolated the bands from 717 k-points that symmetry leaves distinct, and misses further points in and around the overlap by about 9 meV.", "If the real crystal has a gap, even HSE06 may leave it too narrow or closed, since the structure was relaxed without one, which can move the bonds that set it.", "The undoped values hang on the overlap, and the coefficient above all on the assumption that electrons and holes have the same relaxation time.", "No doping that was calculated gives the coefficient the carriers' own sign, so they have no power factor.", "The remaining notes are on the crystal's structure and ground state.", "Learned potentials relaxed some other structures of this formula and put them higher, and DFT didn't calculate them, so one may still be lower."]}, "run_times": {"this_property": ["r²SCAN+SOC single point with band energies, 7 runs (16 atoms, 192 k-points): from 57 s (bands at 30 k-points) to 2.8 min (bands at 131 k-points) on 16 vCPUs (AMD EPYC), summing to 13 min.", "BoltzTraP2, band interpolation and Boltzmann transport (16 atoms, 20 bands, 717 irreducible k-points): 18 s on 4 vCPUs (AMD EPYC).", "BoltzTraP2, band interpolation and search for valleys (16 atoms, 20 bands, 717 irreducible k-points): 10 s on 4 vCPUs (AMD EPYC).", "Together these used 3.6 vCPU-hours."]}}